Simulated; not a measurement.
{"formula": "Y2TiAl3", "space_group": "R-3m", "property": "magnetocrystalline anisotropy and orbital moments", "method": {"name": "r²SCAN with spin–orbit coupling, in the projected form, by second variation, summed by tetrahedra", "program": "dft", "known_error": "On 20 ferromagnetic metals in our tests, given their measured structures and orders, it had the measured easy direction for 16 and the anisotropy constant within a factor of two for 10, but another order can reverse its sign. r²SCAN has no unique form for spins that can tilt. On 60 random magnets with small cells, in the DFT code but with smearing, older PAW data and coarser k-meshes, the spin–orbit part in its multicollinear form, which we trust less, differed from the projected form's by a median of 21%, and had the other sign for 6. In the projected form, second variation came within 10% of self-consistent runs for 56 of the 58 of those that had both."}, "notes": ["In the calculated order, spins are opposed in all of the Ti–Ti pairs at 5.58 Å and in none at 5.67 Å. The real crystal's pattern can be another.", "The anisotropy is for 0 K, and includes the dipolar energy. We haven't tested the orbital moments against measurements."], "caution": "Some of these results are doubtful; see the notes after them.", "values": {"anisotropy_constant_MJ_per_m3": -0.0091, "anisotropy_energy_meV_per_magnetic_atom": -0.0071, "easy_plane_at_right_angles_to": "c", "direction_is_clear_of_the_k_point_error": true, "orbital_moments_μB": {"spins along c": {"Ti": -0.012}, "spins along a": {"Ti": -0.009}}}, "structure": {"cell": {"a": 5.674, "c": 13.544}, "sites": [["Y", "6c", 0, 0, 0.372], ["Ti", "3a", 0, 0, 0], ["Al", "9d", 0.5, 0, 0.5]], "relaxed_in": "r²SCAN", "starting_structure": "a calculated one from the Alexandria database"}, "ground_state": {"method": "r²SCAN", "program": "dft", "energy_above_hull_meV_per_atom": 0, "magnetic_order": "antiferromagnetic"}, "notes_on_the_results": {"notes": ["Spin–orbit coupling is added to the collinear state by second variation. In r²SCAN the spin moments within atomic spheres are Y ±0.05, Ti ±0.70 μB.", "The spins lie in the plane at right angles to c. Along c they cost 0.0071 meV per magnetic atom more, so K = −0.0091 MJ/m³, to within about 0.0007 from the k-points and how they are summed.", "In meV per magnetic atom, the energy along a less that along c is made of −0.0041 from spin–orbit coupling in second variation with smearing, +0.0011 from removing the smearing and −0.0041 from the dipolar fields between the atoms (without a sample's shape). Half the change in each element's spin–orbit energy is Y −0.0149, Ti +0.0093, Al +0.0014. That splits what two elements cause together equally between them, and would add up to the first part if second order were exact.", "Orbital moments are means over a site's atoms, projected on orthogonalised (Löwdin) atomic orbitals, in second variation, and positive where parallel to the atom's spin.", "The elements' parts nearly cancel, so second variation may be far off a self-consistent result.", "The dipolar part is summed over the spin density of the run without spin–orbit coupling. It leaves out each atom's field on itself, taking an atom to be all the points that lie nearest to it. With touching spheres as the atoms, it would be −0.0052 meV per magnetic atom, in place of −0.0041.", "In its projected form, r²SCAN sees the spin density only along the direction that is being tested, so a tilt of the spins away from that direction has no exchange field.", "The finest k-mesh has 1,568 points. The directions' energies are summed on it by tetrahedra, which have no smearing but converge more slowly with the k-mesh. The density, the spin and orbital moments and the elements' shares have a Gaussian smearing of 0.1 eV. The PAW data and the cutoff, of 396 eV, are the defaults of the DFT code.", "The remaining notes are on the crystal's structure and ground state.", "Only some starts reach its moments, and DFT often gives such a metal moments that the real one lacks, so this one's may not be real."]}, "run_times": {"this_property": ["r²SCAN single point (12 atoms, 196 k-points, spin-polarised): 17 s on 4 vCPUs (Intel Xeon).", "NumPy and SciPy, dipolar sum over the spin density: 6 s on 4 vCPUs (Intel Xeon).", "r²SCAN single point with force-theorem magnetic anisotropy, continued from the converged state (12 atoms, 196 k-points, 1,568-point k-mesh for the non-self-consistent bands, spin-polarised): 3.3 min on 4 vCPUs (Intel Xeon).", "Together these used 15 vCPU-minutes."]}}